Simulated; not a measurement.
{"formula": "Mg2NiO3", "space_group": "Immm", "property": "electric field gradients and quadrupole couplings", "method": {"name": "r²SCAN+U (U = 2.4 eV on Ni)", "program": "our DFT code", "known_error": "In our tests on 74 crystals, none a known magnet or with a U, 83 quadrupole couplings lay typically 10% from the measured ones, but small ones can be far off, and in four salts with nearly degenerate d orbitals Fe's Mössbauer splittings were mostly 1.6 to 3 times too large."}, "notes": ["The gradients are for atoms at rest. Vzz is the tensor's principal value of largest size. A coupling is the size of eQVzz/h, for the isotope's tabulated quadrupole moment Q (Stone, IAEA, INDC(NDS)-0833, 2021). A site's number counts its element's sites in the structure's order.", "The gradient at Ni is less sure than the known error says. In our repeats of gradients over 0.3 × 10²¹ V/m² that passed our other checks, our DFT code's and VASP's sizes differed by over a quarter at 17 of 48 sites of Ni and 12 of 44 of Ir, against 4% of all others.", "The gradients are those of the magnetic state, whose order, uneven filling of the orbitals or slight distortion can give a site a gradient or an asymmetry that the structure's symmetry forbids. Where it makes a site's atoms differ, the largest is given. An NQR line leaves out the hyperfine field of that order, which would split it.", "The remaining notes are on the crystal's structure and ground state.", "In our tests on oxides of divalent Mn or Ni, the gap in r²SCAN with a U was mostly too narrow, by up to 1.8 eV.", "r²SCAN+U can choose the wrong magnetic order, or give one to a crystal that really has none."], "caution": "Some of these results are doubtful; see the notes after them.", "structure": {"cell": {"a": 2.972, "b": 4.201, "c": 8.881}, "sites": [["Mg", "4i", 0, 0, 0.3348], ["Ni", "2a", 0, 0, 0], ["O", "2d", 0.5, 0, 0.5], ["O", "4j", 0.5, 0, 0.1683]], "relaxed_in": "r²SCAN+U (U = 2.4 eV on Ni)", "starting_structure": "a calculated one from the Open Quantum Materials Database"}, "values": {"sites": {"Mg": {"Vzz_1e21_V_per_m2": -0.054, "asymmetry": 0.95, "Vzz_axis": "along a", "isotope": "25Mg", "quadrupole_coupling_size_MHz": 0.257, "highest_NQR_line_MHz": 0.069}, "Ni": {"Vzz_1e21_V_per_m2": 0.191, "asymmetry": 0.74, "isotope": "61Ni", "quadrupole_coupling_size_MHz": 0.748, "highest_NQR_line_MHz": 0.406}, "O1": {"Vzz_1e21_V_per_m2": 5.06, "asymmetry": 0.06, "isotope": "17O", "quadrupole_coupling_size_MHz": 3.13, "highest_NQR_line_MHz": 0.938}, "O2": {"Vzz_1e21_V_per_m2": -2.43, "asymmetry": 0.01, "isotope": "17O", "quadrupole_coupling_size_MHz": 1.5, "highest_NQR_line_MHz": 0.451}}}, "ground_state": {"method": "r²SCAN+U", "program": "our DFT code", "energy_above_hull_meV_per_atom": 3, "magnetic_order": "antiferromagnetic"}, "notes_on_the_results": {"notes": ["Where the asymmetry is near 1, Vzz's sign and axis say little."]}, "run_times": {"this_property": ["Our DFT code, r²SCAN+U single point with electric field gradients (12 atoms, 400 k-points, spin-polarised): 10 s on 16 vCPUs (AMD EPYC)."]}}